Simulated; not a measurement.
{"series": "Ions by the loss of I from InF₃₋ₙIₙ, in the gas", "what_changes": "the number of F ligands that I replaces, n", "about": "These values are gathered from the members' own records, and the series may have further members that aren't given here. A pair of members is compared in the methods that have both. The methods disagree on it if two put it in opposite orders, each by more than any stated margin, and it's otherwise too close to tell if one is within that margin. Signs are counted likewise. A percentage is null where the mean size is within the margin. Agreement between methods doesn't show that they're right.", "quantities": [{"quantity": "the threshold at 0 K of dissociative attachment, with the electron on what is lost, in eV", "methods_and_checks": ["A threshold is the least energy that an electron has to bring for the parts at rest, with no barrier or resonance calculated, and a negative one means that the step gives out energy. Single points in PySCF, in a triple-zeta basis with diffuse functions (quadruple zeta for CCSD(T)), on ωB97X-D3(BJ) structures, with a shared spin–orbit shift and, unless the value is vertical, zero-point energy. A member may never have been made. Each ion has the lowest form that any start reached. Other isomers weren't searched for, and may lie lower. Thresholds of attachment aren't checked against measurements."], "members": [{"member": "e⁻ + InF2I → InF2 + I⁻", "ωB97M-V": -0.4, "PBE0-D3(BJ)": -0.4, "r²SCAN-D4": -0.47, "B2GP-PLYP-D3(BJ)": -0.29, "CCSD(T)": -0.35}, {"member": "e⁻ + InFI2 → InFI + I⁻", "ωB97M-V": -0.43, "PBE0-D3(BJ)": -0.43, "r²SCAN-D4": -0.5, "B2GP-PLYP-D3(BJ)": -0.34, "CCSD(T)": -0.39}, {"member": "e⁻ + InI3 → InI2 + I⁻", "ωB97M-V": -0.43, "PBE0-D3(BJ)": -0.43, "r²SCAN-D4": -0.51, "B2GP-PLYP-D3(BJ)": -0.35, "CCSD(T)": -0.41}], "agreement": {"margin": 0.05, "all methods": {"on_each_member's_sign": {"agree": 3, "disagree": 0}, "on_each_pair's_order": {"agree": 0, "disagree": 0, "too_close_to_tell": 3}}, "PBE0-D3(BJ) against ωB97M-V": {"on_each_member's_sign": {"agree": 3, "disagree": 0}, "on_each_pair's_order": {"agree": 0, "disagree": 0, "too_close_to_tell": 3}, "mean_difference": 0.0, "mean_absolute_difference_as_percent_of_the_mean_size": 0.0, "mean_absolute_difference_in_changes_between_members_as_percent_of_their_mean_size": null}, "r²SCAN-D4 against ωB97M-V": {"on_each_member's_sign": {"agree": 3, "disagree": 0}, "on_each_pair's_order": {"agree": 0, "disagree": 0, "too_close_to_tell": 3}, "mean_difference": -0.0733, "mean_absolute_difference_as_percent_of_the_mean_size": 17.5, "mean_absolute_difference_in_changes_between_members_as_percent_of_their_mean_size": null}, "B2GP-PLYP-D3(BJ) against ωB97M-V": {"on_each_member's_sign": {"agree": 3, "disagree": 0}, "on_each_pair's_order": {"agree": 0, "disagree": 0, "too_close_to_tell": 3}, "mean_difference": 0.0933, "mean_absolute_difference_as_percent_of_the_mean_size": 22.2, "mean_absolute_difference_in_changes_between_members_as_percent_of_their_mean_size": null}, "CCSD(T) against ωB97M-V": {"on_each_member's_sign": {"agree": 3, "disagree": 0}, "on_each_pair's_order": {"agree": 0, "disagree": 0, "too_close_to_tell": 3}, "mean_difference": 0.0367, "mean_absolute_difference_as_percent_of_the_mean_size": 8.7, "mean_absolute_difference_in_changes_between_members_as_percent_of_their_mean_size": null}}}, {"quantity": "the threshold at 0 K of dissociative ionisation, in eV", "methods_and_checks": ["A threshold is the least energy that an electron has to bring for the parts at rest, with no barrier or resonance calculated, and a negative one means that the step gives out energy. Single points in PySCF, in a triple-zeta basis with diffuse functions (quadruple zeta for CCSD(T)), on ωB97X-D3(BJ) structures, with a shared spin–orbit shift and, unless the value is vertical, zero-point energy. A member may never have been made. Each ion has the lowest form that any start reached. Other isomers weren't searched for, and may lie lower. The check that follows covers only the members that are marked as within it. On 16 measured thresholds of dissociative ionisation (of halomethanes, three hydrides and three carbonyls), ωB97M-V is off by a mean of 0.25 eV (2.1%), which passes the limit of 3% that was set beforehand, as do its trends."], "members": [{"member": "e⁻ + InF2I → InF2⁺ + I + 2 e⁻", "ωB97M-V": 11.52, "PBE0-D3(BJ)": 11.61, "r²SCAN-D4": 11.63, "B2GP-PLYP-D3(BJ)": 11.67, "CCSD(T)": 11.6}, {"member": "e⁻ + InFI2 → InFI⁺ + I + 2 e⁻", "ωB97M-V": 10.52, "PBE0-D3(BJ)": 10.6, "r²SCAN-D4": 10.65, "B2GP-PLYP-D3(BJ)": 10.6, "CCSD(T)": 10.58}, {"member": "e⁻ + InI3 → InI2⁺ + I + 2 e⁻", "ωB97M-V": 9.89, "PBE0-D3(BJ)": 9.95, "r²SCAN-D4": 9.98, "B2GP-PLYP-D3(BJ)": 9.9, "CCSD(T)": 9.9}], "agreement": {"margin": 0.05, "all methods": {"on_each_member's_sign": {"agree": 3, "disagree": 0}, "on_each_pair's_order": {"agree": 3, "disagree": 0}}, "PBE0-D3(BJ) against ωB97M-V": {"on_each_member's_sign": {"agree": 3, "disagree": 0}, "on_each_pair's_order": {"agree": 3, "disagree": 0}, "mean_difference": 0.0767, "mean_absolute_difference_as_percent_of_the_mean_size": 0.7, "mean_absolute_difference_in_changes_between_members_as_percent_of_their_mean_size": 1.8}, "r²SCAN-D4 against ωB97M-V": {"on_each_member's_sign": {"agree": 3, "disagree": 0}, "on_each_pair's_order": {"agree": 3, "disagree": 0}, "mean_difference": 0.11, "mean_absolute_difference_as_percent_of_the_mean_size": 1.0, "mean_absolute_difference_in_changes_between_members_as_percent_of_their_mean_size": 2.5}, "B2GP-PLYP-D3(BJ) against ωB97M-V": {"on_each_member's_sign": {"agree": 3, "disagree": 0}, "on_each_pair's_order": {"agree": 3, "disagree": 0}, "mean_difference": 0.08, "mean_absolute_difference_as_percent_of_the_mean_size": 0.8, "mean_absolute_difference_in_changes_between_members_as_percent_of_their_mean_size": 8.6}, "CCSD(T) against ωB97M-V": {"on_each_member's_sign": {"agree": 3, "disagree": 0}, "on_each_pair's_order": {"agree": 3, "disagree": 0}, "mean_difference": 0.05, "mean_absolute_difference_as_percent_of_the_mean_size": 0.5, "mean_absolute_difference_in_changes_between_members_as_percent_of_their_mean_size": 4.3}}}, {"quantity": "the threshold at 0 K of dissociative attachment, with the electron on what remains, in eV", "methods_and_checks": ["A threshold is the least energy that an electron has to bring for the parts at rest, with no barrier or resonance calculated, and a negative one means that the step gives out energy. Single points in PySCF, in a triple-zeta basis with diffuse functions (quadruple zeta for CCSD(T)), on ωB97X-D3(BJ) structures, with a shared spin–orbit shift and, unless the value is vertical, zero-point energy. A member may never have been made. Each ion has the lowest form that any start reached. Other isomers weren't searched for, and may lie lower. Thresholds of attachment aren't checked against measurements."], "members": [{"member": "e⁻ + InF2I → InF2⁻ + I", "ωB97M-V": -0.64, "PBE0-D3(BJ)": -0.5, "r²SCAN-D4": -0.5, "B2GP-PLYP-D3(BJ)": -0.59, "CCSD(T)": -0.63}, {"member": "e⁻ + InFI2 → InFI⁻ + I", "ωB97M-V": -0.74, "PBE0-D3(BJ)": -0.6, "r²SCAN-D4": -0.61, "B2GP-PLYP-D3(BJ)": -0.67, "CCSD(T)": -0.73}, {"member": "e⁻ + InI3 → InI2⁻ + I", "ωB97M-V": -0.79, "PBE0-D3(BJ)": -0.65, "r²SCAN-D4": -0.68, "B2GP-PLYP-D3(BJ)": -0.7, "CCSD(T)": -0.79}], "agreement": {"margin": 0.05, "all methods": {"on_each_member's_sign": {"agree": 3, "disagree": 0}, "on_each_pair's_order": {"agree": 2, "disagree": 0, "too_close_to_tell": 1}}, "PBE0-D3(BJ) against ωB97M-V": {"on_each_member's_sign": {"agree": 3, "disagree": 0}, "on_each_pair's_order": {"agree": 2, "disagree": 0, "too_close_to_tell": 1}, "mean_difference": 0.14, "mean_absolute_difference_as_percent_of_the_mean_size": 19.4, "mean_absolute_difference_in_changes_between_members_as_percent_of_their_mean_size": 0.0}, "r²SCAN-D4 against ωB97M-V": {"on_each_member's_sign": {"agree": 3, "disagree": 0}, "on_each_pair's_order": {"agree": 2, "disagree": 0, "too_close_to_tell": 1}, "mean_difference": 0.127, "mean_absolute_difference_as_percent_of_the_mean_size": 17.5, "mean_absolute_difference_in_changes_between_members_as_percent_of_their_mean_size": 20.0}, "B2GP-PLYP-D3(BJ) against ωB97M-V": {"on_each_member's_sign": {"agree": 3, "disagree": 0}, "on_each_pair's_order": {"agree": 2, "disagree": 0, "too_close_to_tell": 1}, "mean_difference": 0.07, "mean_absolute_difference_as_percent_of_the_mean_size": 9.7, "mean_absolute_difference_in_changes_between_members_as_percent_of_their_mean_size": 26.7}, "CCSD(T) against ωB97M-V": {"on_each_member's_sign": {"agree": 3, "disagree": 0}, "on_each_pair's_order": {"agree": 2, "disagree": 0, "too_close_to_tell": 1}, "mean_difference": 0.00667, "mean_absolute_difference_as_percent_of_the_mean_size": 0.9, "mean_absolute_difference_in_changes_between_members_as_percent_of_their_mean_size": 6.7}}}]}